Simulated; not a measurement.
{"formula": "K2Hg3Ge2S8", "space_group": "Aea2", "property": "electric field gradients and quadrupole couplings", "method": {"name": "r²SCAN+rVV10", "program": "dft", "known_error": "These runs use's own PAW data, which differ from the ground state's."}, "notes": ["The gradients are for atoms at rest. Vzz is the tensor's principal value of largest size. A coupling is the size of eQVzz/h, for the isotope's tabulated quadrupole moment Q (Stone, IAEA, INDC(NDS)-0833, 2021). A site's number counts its element's sites in the structure's order.", "Spin–orbit coupling is left out, which can move the gradients at and beside Hg. In our tests it moved some heavy elements' by next to nothing, and Bi's in Bi₂Se₃ by over half.", "The remaining notes are on the crystal's structure and ground state.", "The gap in r²SCAN+rVV10 is typically 20 to 30% too narrow, by our tests."], "caution": "Some of these results are doubtful; see the notes after them.", "structure": {"cell": {"a": 19.219, "b": 9.723, "c": 8.176}, "sites": [["K", "8b", 0.1185, 0.207, 0], ["Hg", "4a", 0, 0, 0.3578], ["Hg", "8b", 0.2447, 0.4598, 0.1827], ["Ge", "8b", 0.1327, 0.2148, 0.5027], ["S", "8b", 0.0346, 0.233, 0.3553], ["S", "8b", 0.123, 0.0233, 0.6519], ["S", "8b", 0.1321, 0.4055, 0.6549], ["S", "8b", 0.2266, 0.211, 0.3545]], "relaxed_in": "r²SCAN+rVV10", "starting_structure": "a measured one from the Crystallography Open Database"}, "values": {"sites": {"K": {"Vzz_1e21_V_per_m2": -0.52, "asymmetry": 0.63, "isotope": "39K", "quadrupole_coupling_size_MHz": 0.759, "highest_NQR_line_MHz": 0.404}, "Hg1": {"Vzz_1e21_V_per_m2": -67.2, "asymmetry": 0.05, "Vzz_axis": "towards a neighbouring S", "isotope": "201Hg", "quadrupole_coupling_size_MHz": 629, "highest_NQR_line_MHz": 315}, "Hg2": {"Vzz_1e21_V_per_m2": -46.7, "asymmetry": 0.42, "Vzz_axis": "towards a neighbouring S", "isotope": "201Hg", "quadrupole_coupling_size_MHz": 437, "highest_NQR_line_MHz": 225}, "Ge": {"Vzz_1e21_V_per_m2": -3.65, "asymmetry": 0.86, "isotope": "73Ge", "quadrupole_coupling_size_MHz": 17.3, "highest_NQR_line_MHz": 2.7}, "S1": {"Vzz_1e21_V_per_m2": -16.4, "asymmetry": 0.54, "isotope": "33S", "quadrupole_coupling_size_MHz": 27.5, "highest_NQR_line_MHz": 14.4}, "S2": {"Vzz_1e21_V_per_m2": -15.5, "asymmetry": 0.63, "isotope": "33S", "quadrupole_coupling_size_MHz": 26.1, "highest_NQR_line_MHz": 13.9}, "S3": {"Vzz_1e21_V_per_m2": -15.6, "asymmetry": 0.61, "isotope": "33S", "quadrupole_coupling_size_MHz": 26.2, "highest_NQR_line_MHz": 13.9}, "S4": {"Vzz_1e21_V_per_m2": 13.8, "asymmetry": 0.47, "isotope": "33S", "quadrupole_coupling_size_MHz": 23.2, "highest_NQR_line_MHz": 12.0}}}, "ground_state": {"method": "r²SCAN+rVV10", "program": "dft", "energy_above_hull_meV_per_atom": 0, "magnetic_order": "none"}, "notes_on_the_results": {"notes": ["We haven't compared a gradient at Hg1 and Hg2 with measurement, so the known error doesn't cover it.", "Where the asymmetry is near 1, Vzz's sign and axis say little."]}, "run_times": {"this_property": ["r²SCAN+rVV10 single point with electric field gradients (30 atoms, 50 k-points): 97 s on 4 vCPUs (Intel Xeon)."]}}